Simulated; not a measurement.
{"formula": "TlCoF5", "space_group": "C2/c", "property": "orbital make-up of the electronic states", "method": {"name": "r²SCAN+U (U = 2.3 eV on Co), with Löwdin's projections of the states", "program": "our DFT code", "known_error": "In our tests on eleven compounds of Cr to Ni, VASP's U, which acts on other orbitals than our DFT code's, gave the d states 1 to 9 points more of the valence edge, in one made the lowest empty state another band's, and moved the d states' centre up by up to 0.4 eV and the anion's p down by up to 0.6 in the five where those were compared, while another choice of orbitals often changes a share by 10 to 60% of itself."}, "notes": ["Our DFT code projects the states on free atoms' orbitals, made orthogonal by Löwdin's method, and our own script averages over energy, so counts and shares are approximate.", "A shell's centre is the mean energy of the middle 80% of its filled states, over all its element's atoms, and its marks are the means around their 10% and 90% points. Its count includes its share of the bonds, so a formally empty shell has one too.", "What a shell has below the lowest energy that is counted, as in the 2s bands of N, O and F, is left out, so its count can be short.", "Energies are from the valence-band top, and states are counted down to −12 eV, or −17 for Tl 6s. A shell may have gaps between its marks, so its centre is a mean and needn't be a level. Weight in a distant band can pull a mark far out, and the centre too.", "The U lowers the filled states of the shell that it acts on and raises the empty ones, so these figures depend on its size.", "The shares of the highest filled and the lowest empty state are means over any states that are degenerate with them. Those within 0.3 eV can differ, since a flatter band nearby can outweigh that state.", "The rest of the states lies in shells that aren't named, such as most elements' outer s, or in no orbital, as between the atoms. Most metals' empty p shells aren't projected on, so their neighbours' counts and shares take in part of that weight.", "These states are calculated without spin–orbit coupling, which would split Tl 6p.", "The remaining notes are on the crystal's structure and ground state.", "In our tests on five chlorides and bromides, the gap in r²SCAN with a U was up to 1.5 eV too narrow. We have tested no fluoride, whose gap may be several eV too narrow.", "r²SCAN+U can choose the wrong magnetic order, or give one to a crystal that really has none."], "caution": "The crystal's structure or ground state is in some doubt; see the notes after the results.", "structure": {"cell": {"a": 8.924, "b": 6.604, "c": 7.523, "beta": 114.23}, "sites": [["Tl", "4e", 0, 0.4485, 0.25], ["Co", "4a", 0, 0, 0], ["F", "4e", 0, 0.1048, 0.25], ["F", "8f", 0.018, 0.3069, 0.9675], ["F", "8f", 0.2437, 0.0401, 0.6311]], "relaxed_in": "r²SCAN+U (U = 2.3 eV on Co)", "starting_structure": "a calculated one from the Alexandria database"}, "values": {"filled_shells": {"Tl 6s": {"electrons_per_atom": 0.6, "centre_eV": -6.64, "lower_mark_eV": -7.2, "upper_mark_eV": -3.1}, "Tl 6p": {"electrons_per_atom": 0.5, "centre_eV": -4.55, "lower_mark_eV": -5.7, "upper_mark_eV": -2.7}, "Co 3d": {"electrons_per_atom": 7.1, "centre_eV": -2.09, "lower_mark_eV": -5.2, "upper_mark_eV": -0.1}, "F 2p": {"electrons_per_atom": 5.6, "centre_eV": -3.69, "lower_mark_eV": -6.0, "upper_mark_eV": -2.3}}, "shares_within_0.3_eV_of_the_valence_band_top_percent": {"Co 3d": 86, "F 2p": 12, "Tl 6s": 1, "the rest": 1}, "shares_within_0.3_eV_of_the_conduction_band_bottom_percent": {"Tl 6s": 52, "F 2p": 19, "Tl 6p": 2, "Co 3d": 1, "the rest": 26}, "shares_of_the_highest_filled_state_percent": {"Co 3d": 85, "F 2p": 15}, "shares_of_the_lowest_empty_state_percent": {"Tl 6s": 52, "F 2p": 16, "Co 3d": 2, "the rest": 30}}, "ground_state": {"method": "r²SCAN+U", "program": "our DFT code", "energy_above_hull_meV_per_atom": 25, "magnetic_order": "antiferromagnetic"}, "notes_on_the_results": {"notes": ["The remaining notes are on the crystal's structure and ground state.", "The electrons with a U may settle in several states, and this is the lowest that a search found in this cell."]}, "run_times": {"this_property": ["Our DFT code, r²SCAN+U single point with density of states (28 atoms, 48 k-points, 504-point k-mesh for the density of states, spin-polarised): 2.4 min on 16 vCPUs (Intel Xeon)."]}}